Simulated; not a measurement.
{"material": "amorphous Hf₇₄Al₁₈La₈ oxynitride with 25% N", "nominal_atomic_percent": {"Al": 6.76, "Hf": 27.8, "La": 3.01, "N": 15.61, "O": 46.83}, "how_its_cells_were_made": "The learned potential PET-MAD-S 1.6 cooled 6 melts of about 101 atoms (starting temperature 4400 to 4500 K) at 97 to 99 K/ps, with its pressure corrected to DFT's, to 45% of their starting temperature, and then to 300 K in a few ps. VASP, in r²SCAN+rVV10 without spin, then relaxed each glass's atoms and volume at 0 K. Springs kept the hot anions from pairing. So fast a quench leaves more disorder than a real glass has, and the composition may really crystallise or unmix.", "cell": "Number 2 of 6. One cell's values scatter about the glass's.", "atoms_in_the_cell": {"Al": 7, "Hf": 29, "La": 3, "N": 16, "O": 49}, "structure": {"method": "A learned potential's quench, last relaxed in r²SCAN+rVV10 by our DFT code.", "cubic_cell_side_angstrom": 10.938, "positions_angstrom": {"Al": [[3.91, 3.68, 7.28], [5.63, 7.29, 0.03], [1.37, 3.17, 9.26], [4.94, 9.41, 5.0], [8.15, 5.04, 0.31], [2.92, 7.81, 3.04], [4.81, 4.15, 0.03]], "Hf": [[8.97, 1.98, 4.71], [3.08, 0.14, 6.66], [8.0, 10.86, 9.12], [8.12, 9.43, 5.79], [0.99, 3.63, 6.23], [10.42, 2.77, 2.07], [6.18, 1.38, 6.46], [9.0, 10.37, 2.19], [5.09, 6.72, 6.16], [4.35, 1.09, 9.47], [3.82, 6.28, 8.98], [1.22, 0.32, 3.23], [10.78, 0.67, 10.33], [10.71, 8.39, 0.81], [8.98, 3.43, 8.13], [10.75, 8.9, 8.42], [0.1, 0.43, 6.6], [5.55, 9.16, 8.22], [2.04, 7.96, 6.35], [10.33, 5.63, 3.18], [7.85, 6.8, 8.68], [2.78, 1.77, 0.99], [0.1, 5.89, 9.2], [2.16, 5.72, 0.8], [4.75, 1.48, 3.57], [4.55, 9.9, 1.64], [2.65, 9.17, 10.25], [9.99, 6.21, 6.2], [2.95, 4.18, 3.52]], "La": [[7.23, 1.99, 0.67], [6.81, 4.33, 4.73], [7.28, 7.47, 2.92]], "N": [[0.44, 7.1, 7.46], [8.94, 0.2, 0.08], [2.04, 6.92, 9.95], [6.93, 10.56, 7.07], [0.76, 1.43, 1.16], [0.4, 5.16, 5.0], [0.67, 9.67, 10.26], [10.93, 9.86, 2.36], [9.88, 10.77, 8.24], [4.46, 1.86, 7.5], [4.06, 8.76, 6.47], [4.69, 0.3, 5.23], [1.34, 9.7, 7.29], [5.85, 7.0, 8.02], [8.97, 5.07, 9.5], [3.51, 10.84, 0.15]], "O": [[2.2, 3.98, 7.91], [4.38, 4.36, 9.15], [5.75, 6.21, 4.31], [0.85, 4.28, 2.36], [6.4, 8.42, 5.41], [7.79, 2.01, 9.05], [7.93, 9.6, 3.72], [4.84, 2.3, 0.08], [8.27, 5.4, 6.95], [4.54, 8.19, 9.83], [4.87, 3.53, 3.5], [4.42, 5.98, 0.17], [5.98, 10.89, 9.67], [3.23, 3.92, 1.06], [8.83, 8.56, 1.31], [1.65, 10.84, 5.1], [7.79, 2.73, 6.43], [6.53, 4.2, 0.53], [7.15, 6.56, 10.6], [5.77, 0.5, 2.16], [1.06, 4.5, 10.41], [2.71, 2.26, 3.06], [3.65, 10.29, 8.53], [10.22, 2.41, 6.36], [8.67, 5.79, 1.91], [3.23, 6.36, 7.04], [1.87, 7.95, 4.41], [10.71, 4.59, 7.6], [8.78, 1.43, 2.66], [9.99, 7.53, 9.85], [2.83, 8.46, 1.33], [0.06, 1.83, 3.93], [3.02, 6.07, 2.72], [4.39, 8.76, 3.47], [2.4, 1.93, 9.89], [7.44, 8.84, 9.1], [0.49, 6.73, 1.66], [1.68, 1.6, 6.99], [3.21, 0.1, 2.68], [5.21, 4.63, 6.46], [6.72, 1.84, 4.45], [9.21, 3.82, 3.76], [2.91, 3.7, 5.47], [9.43, 0.05, 5.34], [9.25, 6.89, 4.4], [9.1, 3.44, 0.78], [5.88, 8.44, 1.27], [10.7, 2.4, 9.14], [8.98, 8.08, 7.04]]}}, "density": {"method": "The volume that VASP's r²SCAN+rVV10 gave after the learned potential's quench.", "known_error": "It was 4% from the measured density (root mean square) in 45 oxide glasses and dense films.", "g_per_cm3": 8.62}, "thermal_conductivity": {"method": "Calculated by the harmonic theory of Allen and Feldman, in r²SCAN+rVV10 without spin, by our plane-wave PAW DFT code. That relaxed the cell's atoms again at its volume, to 0.003 eV/Å, and found its force constants by perturbation theory, at 500 eV and Γ. They were interpolated to 4×4×4 wavevectors, with the long-ranged forces of the Born charges. A mode's diffusivity sums its couplings to the others by the heat flux, and we gave that sum's delta function a Gaussian's standard deviation of 1.1 meV, which is four spacings of the lower half of the modes. The modes have Bose–Einstein statistics, and the structure is frozen at every temperature. Anharmonicity, the long free paths of sound waves, any electrons' heat and a film's interfaces are left out.", "known_error": "It usually reads low, and it failed its check on films. For about 55 bulk oxide glasses at room temperature, it gave a median 0.8 of the measured value, and 0.65 to 1.1 for eight in ten. About a quarter of those were measured as diffusivities, which we multiplied by our own heat capacities. For 19 oxide and nitride films the median was 0.8 too, but that range was 0.5 to 1.6, and it predicted the changes between one laboratory's films no better than assuming none. In–Zn and In–Ga–Zn oxides read 0.45 to 0.75, and no oxide of Hf or Zr could be checked. Other temperatures are nearly unchecked, and the cold values can be much lower still, as Si₃N₄'s was at 100 K.", "at_300_k_w_per_m_k": 0.758, "along_x_y_and_z_at_300_k_w_per_m_k": [0.756, 0.786, 0.732], "by_temperature_w_per_m_k": {"100 K": 0.362, "150 K": 0.502, "200 K": 0.614, "250 K": 0.697, "300 K": 0.758, "400 K": 0.835, "500 K": 0.879, "600 K": 0.905}}, "dielectric_response": {"method": "Perturbation theory in r²SCAN+rVV10 by our DFT code, on a shifted 2×2×2 mesh, with the ions' part from the harmonic modes at Γ. One soft mode can dominate that part in a cell.", "known_error": "These weren't themselves checked against measurements. In 356 oxide cells both constants were a median 2% above those of a method in VASP, whose static constant erred by about 25% against measured oxides. That one was 1.6 to 1.8 times too high for five of nine films with much La or Zr, and only 0.4 to 0.6 of the four highest measured constants, those of Nb₂O₅, SrTa₂O₆, LaLuO₃ and a bismuth borate.", "electronic_dielectric_constant": 4.86, "static_dielectric_constant": 19.3, "mean_born_charges_e": {"Al": 3.09, "Hf": 4.69, "La": 4.38, "N": -3.06, "O": -2.49}}, "run_times": ["r²SCAN+rVV10 relaxation, perturbation theory with a field and Allen–Feldman sums in our DFT code (104 atoms): 1,016 s on 16 vCPUs (AMD EPYC)."]}